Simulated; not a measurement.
{"formula": "MgCdTe2", "space_group": "Pmn2_1", "property": "point defect", "of": {"defect": "interstitial Cd"}, "method": {"name": "r²SCAN+rVV10 supercell at one k-point, searched from several starting structures in PBEsol, corrected for its size, and set against HSE06's band edges", "program": "VASP 6.6.1, with our DFT code for the band edges and the permittivity, and pydefect 0.10.1 for the correction"}, "notes": ["Charges from +2 to 0 were calculated, in a supercell of 48 atoms whose images lie 10.9 Å apart. There, at one mean-value k-point, away from Γ, VASP relaxed seven defect structures with PBEsol, and then, with r²SCAN+rVV10, the best at each charge that the defect held. A relaxation stops, often at its first step in the second functional, once it is predicted to gain under 4 meV more in the first or 8 meV in the second, and that gain is counted. One that runs out of steps may have up to 50 meV left. The size correction (after Kumagai and Oba) uses a static permittivity of 8.4 to 8.8 by axis.", "Each charge's spin was chosen at a k-point that splits degenerate levels, and in PBEsol unless another came close there, so a higher one may be the true one. Only its likeliest places were calculated, so a lower one may have been missed. Only the nearest neighbours are listed, so longer bonds may be left out.", "The remaining notes are on the crystal's structure and ground state.", "The gap in r²SCAN+rVV10 is typically 20 to 30% too narrow, by our tests.", "With spin–orbit coupling a gap in r²SCAN+rVV10 is usually too narrow, so it needn't be nearer the real one than the gap without."], "caution": "Some of these results are doubtful; see the notes after them.", "structure": {"cell": {"a": 4.587, "b": 7.908, "c": 7.498}, "sites": [["Mg", "2a", 0, 0.0815, 0], ["Cd", "2a", 0, 0.4142, 0.4996], ["Te", "2a", 0, 0.0777, 0.372], ["Te", "2a", 0, 0.4134, 0.8768]], "relaxed_in": "r²SCAN+rVV10", "starting_structure": "a calculated one from the Alexandria database"}, "values": {"host_band_gap_eV": 2.35, "stable_charges": [2, 1, 0], "further_charges_may_be_stable": true, "transition_levels": [{"charges": "+2/+1", "above_valence_band_eV": 0.91, "below_conduction_band_eV": 1.44}, {"charges": "+1/0", "above_valence_band_eV": 1.34, "below_conduction_band_eV": 1.01}], "formation_energy_with_fermi_level_at_valence_band_top_eV": {"+2": -0.57, "+1": 0.34, "0": 1.68}, "formation_energy_with_fermi_level_in_mid_gap_eV": 1.51, "growth_for_these_energies": {"favours_the_defect": "most", "chemical_potentials_from_elements_at_0_K_eV": {"Cd": 0.0}, "in_equilibrium_with": ["elemental Cd"]}, "opposite_growth": {"chemical_potentials_from_elements_at_0_K_eV": {"Cd": -0.94}, "in_equilibrium_with": ["solid CdTe from the Materials Project", "solid MgTe from the Materials Project", "solid MgTe₂ from the Materials Project"], "adds_to_formation_energy_eV": 0.95}, "unpaired_electrons": {"+2": 0, "+1": 1, "0": 0}, "capture_of_a_carrier": {"charge_before": 0, "captures": "hole", "zero_phonon_line_eV": 1.34, "relaxation_energy_eV": 0.32, "mean_phonon_energy_meV": 21, "huang_rhys_factor": 14.9, "classical_barrier_to_nonradiative_capture_eV": 0.84, "emission_peak_if_radiative_eV": 1.03, "emission_width_at_300_K_eV": 0.31}}, "ground_state": {"method": "r²SCAN+rVV10", "program": "our DFT code", "energy_above_hull_meV_per_atom": 3, "magnetic_order": "none"}, "notes_on_the_results": {"notes": ["Aligned by the mean electrostatic potential, HSE06's valence-band top lies 0.25 eV below r²SCAN+rVV10's, and its conduction-band bottom 0.11 eV above r²SCAN+rVV10's, whose gap is 2.00 eV with the supercell's settings. These values leave out spin–orbit coupling, which narrows the ground state's gap by 0.22 eV. Unless it is said below, a deep level stays put while those edges move, so its depth changes by that edge's shift.", "At a charge of +2, it has 6 Te at 3.01 to 3.29 Å, 1 Cd at 3.07 Å and 2 Mg at 3.18 Å. At a charge of +1, with one unpaired electron and 49% of the atoms' spin on one Cd, it has 3 Mg at 3.07 to 3.67 Å, 3 Cd at 3.08 to 3.72 Å and 6 Te at 3.10 to 3.38 Å. At a charge of 0, it has 3 Mg at 2.92 to 3.55 Å, 2 Cd at 3.04 to 3.58 Å and 6 Te at 3.14 to 3.52 Å.", "These energies put the crystal 3 meV per atom above its competing phases of other formulas, which is within the functional's error, so it is taken as level with them, which narrows the chemical potentials' range or fixes them.", "At a charge of 0 the defect can capture a hole from the valence-band top, which frees 1.34 eV. The atoms then move, by 5.0 amu^½ Å in mass-weighted distance, and give 0.32 eV to phonons, so the emission peaks at 1.03 eV. Of that relaxation, 0.08 eV is the correction for the cell's size, mostly for the ions' polarisation beyond it. The motion and its forces are only those within the cell. By the forces that set off that motion, the phonons' mean energy is 21 meV, and so the Huang–Rhys factor is 15. That makes the band 0.19 eV wide at half its height in the cold, and 0.31 eV at 300 K. The two states' parabolas cross 0.84 eV up, which is the classical barrier to capture without light. Any error in HSE06's gap passes into these energies. Stiff modes rule the phonons' mean energy, so the Huang–Rhys factor is a lower bound. In our tests in GaN, this method's emission peaks were 0.15 to 0.9 eV too low.", "No run was made at a negative charge, since the search stops where PBEsol shows no level of the defect's own for more electrons, so such a state isn't ruled out.", "With the Fermi level less than 0.29 eV above the valence-band top its energy is below zero, so it would form until it had pushed the Fermi level back.", "Another form of this crystal is 1 meV per atom lower, so this one may be unstable to a distortion that this supercell can't hold."], "on_the_method": {"known_error": "This sort of defect wasn't checked systematically, but donors' levels deeper than 0.1 eV were 0.4 eV from measured ones on average, and anion vacancies' 0.6 eV; formation energies were 0.5 eV off for Schottky and Frenkel pairs, nearly all in halides, and a like calculation of neutral oxygen vacancies was 0.8 eV off."}}, "run_times": {"this_property": ["Our DFT code, r²SCAN single point, 2 runs (8 atoms): 7 s (45 k-points) and 14 s (144 k-points) on 4 vCPUs (AMD EPYC).", "Our DFT code, r²SCAN single point with band energies, 2 runs (8 atoms, 45 k-points): 6 s (bands at 4 k-points) and 11 s (bands at 48 k-points) on 4 vCPUs (AMD EPYC).", "Our DFT code, HSE06 single point with band energies (8 atoms, 45 k-points, bands at 2 k-points): 65 s on 16 vCPUs (AMD EPYC).", "Our DFT code, r²SCAN single point with band energies (8 atoms, 72 k-points, bands at 4 k-points): 13 s on 4 vCPUs (AMD EPYC).", "Our DFT code, r²SCAN DFPT Γ-point phonons, permittivity and Born charges with their ground state (8 atoms, 54 k-points, further k-points of its own for the field's response): 58 s on 16 vCPUs (AMD EPYC).", "pydefect, finite-size charge corrections, 9 runs: 2 to 3 s each on 4 vCPUs (AMD EPYC), summing to 22 s.", "Its runs, timed or not, include those on the perfect crystal, and any on an element, but not those behind its hull of competing phases."]}}